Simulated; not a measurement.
{"formula": "Cs2Au2Cd3", "space_group": "C2/m", "property": "orbital make-up of the electronic states", "method": {"name": "r²SCAN, with Löwdin's projections of the states", "program": "our DFT code", "known_error": "In our tests on 61 crystals, our DFT code and VASP agreed within 0.05 eV on a centre and 1 point on a share nine times in ten, but another choice of orbitals often changes a share by 10 to 60% of itself, and typically moves a centre by 0.1 eV, or by 0.3 for an early metal's d and 0.7 for a metal's p."}, "notes": ["Our DFT code projects the states on free atoms' orbitals, made orthogonal by Löwdin's method, and our own script averages over energy, so counts and shares are approximate.", "A shell's centre is the mean energy of the middle 80% of its filled states, over all its element's atoms, and its marks are the means around their 10% and 90% points. Its count includes its share of the bonds, so a formally empty shell has one too.", "In our tests against measurement (in arXiv:1505.05245 and arXiv:2007.11150), r²SCAN put the d states of Zn and Cd 1.6 to 3.2 eV too high.", "Energies are from the Fermi level, and states are counted down to −12 eV, or −17 for Cs 5p and Cd 4d. A shell may have gaps between its marks, so its centre is a mean and needn't be a level. Weight in a distant band can pull a mark far out, and the centre too.", "Densities of states are of both spins, and are converged to about 5%, except beside narrow peaks and in dips. Those at the Fermi level are averaged over about 0.1 eV, so beside a steep edge they take in its tail.", "The empty d shell of Cs isn't projected on, though those of Ca, Sr and Ba are. So the other atoms' figures take in part of that weight, and can read up to about a fifth higher than they would beside one of those three.", "These states are calculated without spin–orbit coupling, which would split Au 5d and Cs 5p."], "caution": "Some of these results are doubtful; see the notes after them.", "structure": {"cell": {"a": 13.449, "b": 4.733, "c": 8.659, "beta": 124.45}, "sites": [["Cs", "4i", 0.3629, 0, 0.2311], ["Au", "4i", 0.3829, 0, 0.7993], ["Cd", "2a", 0, 0, 0], ["Cd", "4i", 0.1678, 0, 0.4215]], "relaxed_in": "r²SCAN", "starting_structure": "a calculated one from the Open Quantum Materials Database"}, "values": {"filled_shells": {"Cs 5p": {"electrons_per_atom": 6.0, "centre_eV": -10.45, "lower_mark_eV": -10.9, "upper_mark_eV": -10.1}, "Au 5d": {"electrons_per_atom": 9.9, "centre_eV": -4.39, "lower_mark_eV": -5.2, "upper_mark_eV": -3.9}, "Cd 4d": {"electrons_per_atom": 10.0, "centre_eV": -9.22, "lower_mark_eV": -9.6, "upper_mark_eV": -8.8}}, "states_at_the_fermi_level_per_eV_per_atom": 0.33, "mean_states_per_eV_per_atom_in_ranges_from_the_fermi_level": {"−1.5 to 0 eV": 0.31, "−0.3 to 0 eV": 0.37, "0 to 0.3 eV": 0.36, "0 to 1.5 eV": 0.48}, "shares_at_the_fermi_level_percent": {"Au 5d": 3, "Cd 4d": 1, "the rest": 96}, "states_at_the_fermi_level_per_eV_per_atom_of_its_element": {"Au 5d": 0.035, "Cd 4d": 0.004}}, "ground_state": {"method": "r²SCAN", "program": "our DFT code", "energy_above_hull_meV_per_atom": 3, "magnetic_order": "none"}, "notes_on_the_results": {"notes": ["Within 1.5 eV of the Fermi level the density of states, per eV and atom and averaged over about 0.1 eV, is highest (0.56) at the upper end of that range. Within 1.5 eV of the Fermi level it is lowest (0.27) at −1.15 eV.", "The rest of the states lies in shells that aren't named, such as most elements' outer s, or in no orbital, as between the atoms. At the Fermi level it is so large that the named shells are a poor description. Most metals' empty p shells aren't projected on, so their neighbours' counts and shares take in part of that weight."]}, "run_times": {"this_property": ["Our DFT code, r²SCAN single point with density of states (7 atoms, 9×9×9 k-mesh, 16×16×16 k-mesh for the density of states): 46 s on 16 vCPUs (AMD EPYC)."]}}